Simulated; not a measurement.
{"formula": "Sc2Ni3IrSi4", "space_group": "P-4m2", "property": "optical response and colour of a metal", "method": {"name": "r²SCAN", "program": "dft", "known_error": "In our tests on 21 metals, its reflectance near 633 nm missed the measured one by 4 percentage points in the median, but by 19 to 28 in copper, TiN and AuAl₂, and in an earlier test by 38 in VN."}, "notes": ["The spectrum is that of independent particles, without local fields or spin–orbit coupling. The free electrons' damping isn't calculated, but taken as 0.1 eV. The transitions between bands are smeared by 0.1 eV, and their lifetimes, which would smooth peaks and dips, are left out.", "A reflectance is a flat surface's at normal incidence, and the colour is that of its mirror reflection in daylight. They and ε are means over polarisations. The film is free-standing and has that mean ε, and the sunlight is AM1.5G. The sphere is far smaller than the wavelength, and a value for a range is a mean over photon energy.", "The lowest plasmon is taken as the first energy at which ε₁ rises through zero with an ε₂ under 2, or under 5 if that zero is sharp. The strongest peak of energy loss can lie far higher. Over 8 eV ε₁ often grazes zero, so the plasmon can be many eV wide, and another zero could have counted. Its energy hasn't been tested against measurement."], "values": {"unscreened_plasma_energy_of_free_electrons_eV": 4.5, "least_unscreened_plasma_energy_over_polarisations_eV": 4.09, "polarisation_of_plasmon_and_onset": "across c", "lowest_plasmon_eV": 19.63, "interband_onset_eV": null, "reflectance_percent": {"450 nm": 48, "550 nm": 46, "633 nm": 49, "650 nm": 50}, "permittivity_at_633_nm": {"ε1": 1.7, "ε2": 16}, "interband_ε2": {"0.5 eV": 25, "0.75 eV": 29, "1 eV": 23, "1.25 eV": 21, "1.5 eV": 22, "2 eV": 15, "3 eV": 14, "5 eV": 8.3}, "colour_CIELAB": {"L*": 74, "a*": 1, "b*": -1, "C*": 2}, "sunlight_absorbed_by_an_opaque_piece_percent": 46, "daylight_through_a_10_nm_film_percent": 28, "width_of_hyperbolic_range_eV": 0.0, "absorption_of_a_small_sphere_in_water_um2_per_um3": {"400 to 700 nm": 15, "700 to 1350 nm": 6.5}, "mean_interband_ε2_from_800_to_2500_nm": 24}, "structure": {"cell": {"a": 3.815, "c": 9.635}, "sites": [["Sc", "2g", 0, 0.5, 0.2592], ["Ni", "1a", 0, 0, 0], ["Ni", "2g", 0, 0.5, 0.6278], ["Ir", "1b", 0.5, 0.5, 0], ["Si", "1c", 0.5, 0.5, 0.5], ["Si", "1d", 0, 0, 0.5], ["Si", "2g", 0, 0.5, 0.857]], "relaxed_in": "r²SCAN", "starting_structure": "a calculated one from the Alexandria database"}, "ground_state": {"method": "r²SCAN", "program": "dft", "energy_above_hull_meV_per_atom": 0, "magnetic_order": "none"}, "notes_on_the_results": {"notes": ["The free electrons' plasma energy is 4.50 eV (4.7 across c and 4.1 along c). The plasmon is given for light polarised across c, where the crystal conducts best. That polarisation's ε₁ first rises through zero at 1.29 eV, but with an ε₂ of 19 that is too damped to count as a plasmon. The lowest zero that is sharp, or has little loss, is the plasmon at 19.63 eV.", "For light polarised across c, the ε₂ of the transitions between bands is already over 1 at 0.3 eV, the lowest energy that is looked at, so no onset is given. A clear window, in which it stays under 1 just above the plasmon, is looked for only where the plasmon lies under 5 eV.", "At 633 nm, by axis, ε is 4.3 + 17i across c and −3.5 + 15i along c. Depending on the polarisation, it reflects 47% across c and 54% along c, a contrast of 7 points.", "The absorption of a small sphere of it in water has no strong, clear peak between 0.5 and 5 eV, but rises to 55 μm² per μm³ by 5 eV. The sphere's plasmon needs ε₁ near −3.5 and a small ε₂.", "From 4.87 eV to 5.71 eV, ε₁ is negative for one polarisation and positive for another, and that is the widest of several such stretches. But to count as hyperbolic it has to be larger in size than ε₂ in both, and no such range is 0.05 eV wide. Within that stretch it comes nearest at 5.32 eV, where ε is 0.68 + 8.0i across c and −1.5 + 7.5i along c."]}, "run_times": {"this_property": ["r²SCAN single point with independent-particle optics (10 atoms, 384 k-points, 74 empty bands): 19 min on 4 vCPUs (AMD EPYC)."]}}